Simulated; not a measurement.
{"formula": "CuIr2O6", "space_group": "P4_2/mnm", "property": "electric field gradients and quadrupole couplings", "method": {"name": "r²SCAN+U (U = 3 eV on Cu)", "program": "dft", "known_error": "These runs use the DFT code's usual PAW data, as the ground state did."}, "notes": ["The gradients are for atoms at rest. Vzz is the tensor's principal value of largest size. A coupling is the size of eQVzz/h, for the isotope's tabulated quadrupole moment Q (Stone, IAEA, INDC(NDS)-0833, 2021). A site's number counts its element's sites in the structure's order.", "Spin–orbit coupling is left out, which can move the gradients at and beside Ir. In our tests it moved some heavy elements' by next to nothing, and Bi's in Bi₂Se₃ by over half.", "The remaining notes are on the crystal's structure and ground state.", "r²SCAN+U can choose the wrong magnetic order, or give one to a crystal that really has none."], "caution": "Some of these results are doubtful; see the notes after them.", "structure": {"cell": {"a": 4.461, "c": 9.385}, "sites": [["Cu", "2a", 0, 0, 0], ["Ir", "4e", 0, 0, 0.3324], ["O", "4f", 0.3088, 0.3088, 0], ["O", "8j", 0.3025, 0.3025, 0.3292]], "relaxed_in": "r²SCAN+U (U = 3 eV on Cu)", "starting_structure": "a guess, made by putting other elements into another crystal's structure, and relaxing or resizing it with learned potentials"}, "values": {"sites": {"Cu": {"Vzz_1e21_V_per_m2": 16.4, "asymmetry": 0.08, "isotope": "63Cu", "quadrupole_coupling_size_MHz": 87.1, "highest_NQR_line_MHz": 43.6}, "Ir": {"Vzz_1e21_V_per_m2": -19.1, "asymmetry": 0.05, "Vzz_axis": "along c", "isotope": "191Ir", "quadrupole_coupling_size_MHz": 377, "highest_NQR_line_MHz": 188}, "O1": {"Vzz_1e21_V_per_m2": -7.87, "asymmetry": 0.36, "isotope": "17O", "quadrupole_coupling_size_MHz": 4.87, "highest_NQR_line_MHz": 1.43}, "O2": {"Vzz_1e21_V_per_m2": 6.74, "asymmetry": 0.53, "isotope": "17O", "quadrupole_coupling_size_MHz": 4.17, "highest_NQR_line_MHz": 1.19}}}, "ground_state": {"method": "r²SCAN+U", "program": "dft", "energy_above_hull_meV_per_atom": 0, "magnetic_order": "antiferromagnetic"}, "notes_on_the_results": {"notes": ["By Löwdin's projections in the DFT code, Ir's d orbitals hold 6.83 electrons, and dxy + dx²−y² − (dxz + dyz)/2 − dz² is −0.11, with z along the axis of Vzz. These counts move charge from anions to cations, so they compare only between sites with like neighbours, and to about 0.03 electron. A positive imbalance makes Vzz more positive, but uneven p orbitals, which aren't counted, often outweigh it.", "The gradient at Ir is less sure than the known error says.", "At Cu, O1 and O2, a coarser mesh of k-points may change the gradient by up to a quarter, or by 0.04 × 10²¹ V/m² where it is small.", "The gradients are those of the magnetic state, whose order, uneven filling of the orbitals or slight distortion can give a site a gradient or an asymmetry that the structure's symmetry forbids. Where it makes a site's atoms differ, the largest is given. Vzz runs from −19.1 to −18.4 at Ir. An NQR line leaves out the hyperfine field of that order, which would split it.", "The remaining notes are on the crystal's structure and ground state.", "The electrons with a U may settle in several states, and this is the lowest that a search found in this cell.", "The crystal comes out as a metal with its U, which suits insulators: a U favours moments, and an order of charges or orbitals that would open a gap can be missed."]}, "run_times": {"this_property": ["r²SCAN+U single point with electric field gradients (36 atoms, 256 k-points, spin-polarised): 96 s on 16 vCPUs (Intel Xeon).", "r²SCAN+U single point with electric field gradients on a coarser k-mesh as a check (36 atoms, 147 k-points, spin-polarised): 4.3 min on 4 vCPUs (Intel Xeon).", "r²SCAN+U single point (36 atoms, 243 k-points, spin-polarised): 66 s on 16 vCPUs (AMD EPYC).", "Together these used 60 vCPU-minutes."]}}